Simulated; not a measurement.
{"material": "amorphous Al₀.₈P₀.₂O₁.₇ on GaN", "family": "amorphous insulators on GaN and silicon carbide", "design": {"channel": "GaN", "host": "Al", "guest": "P", "share": 0.2, "nitrogen": 0}, "what": "one periodic stack of amorphous Al₀.₈P₀.₂O₁.₇ and GaN(0001), with two interfaces", "formula": "Al37Ga120H18N120O87P9", "method": "Quenched from the melt with the learned potential PET-MAD, and partly relaxed in r²SCAN with the channel's inner planes held. The barriers use this stack's line-up, HSE06 edges for the channel, and dielectric-dependent PBE0 edges for the vibrating glass. The channel is two mirrored halves, whose backs are capped with hydrogen and face each other across a gap.", "check_against_measurements": {"summary": "Barriers for holes were compared with 18 photoemission values from three groups, mostly of simple oxides on GaN. A change of insulator within one group's values was 0.63 eV off, against 1.03 eV for predicting no change, but among the metal oxides alone it was hardly better than predicting no change. Barriers for electrons failed the same check (1.6 eV off, no better than no change), and oxynitrides, the interface's own dipole and the other properties are unchecked.", "properties": {"barrier for holes": {"bar": "missed, with an error in a change of 0.63 eV, where 0.5 was allowed and predicting no change gives 1.03", "least_change_taken_as_resolved": "0.65 eV"}}, "failed": {"barrier for electrons": "an error in a change of 1.63 eV, against a bar of 0.50 and 1.60 for predicting no change"}}, "known_limit": "Against 12 measured cases on GaN and SiC, ten of this method's conduction edges were within about 0.8 eV, as often high as low. MgO's was about 3 eV too low, and that of an oxide of Al and Ti 1.5 eV too high. So a change in the barrier for electrons between insulators was no better than predicting none.", "caveats": ["By our own rule, a cell is partly crystallised if its cations' strongest Bragg peak is over half a perfect crystal's. Glassy ones have 0.15 to 0.4 of it, and some lie between.", "The hybrid's gaps of these glasses can miss those of real films by about 2 eV either way. Silica's is 9.9 eV against a measured 8.9 (Afanas'ev and Stesmans, 2000), and MgO's barriers on GaN are 2.3 eV for holes and 0.1 for electrons, against a measured 1.2 and 2.8 (Supardan and colleagues, 2019)."], "against_photoemission": "This very pair wasn't compared. In the check's Al₂O₃ on GaN, the insulator's conduction edge over the channel's valence edge is 0.13 eV above the median of 3 series of measurements (whose values span 0.8 eV), and the barrier for holes is within 0.1 eV of the median of 2 series of measurements (whose values span 0.8 eV). This design may miss by another amount.", "quench_ps": 13.8, "partly_crystallised": false, "strongest_bragg_peak_of_the_cations": 0.161, "barriers_ev": {"electrons": 3.816, "holes": 1.145}, "r2scan_gap_at_one_k_point_ev": 1.527, "largest_force_left_ev_angstrom": 0.067, "structure_from_learned_potential": {"lattice_angstrom": [[9.567, 5.524, 0.0], [-9.567, 5.524, 0.0], [0.0, 0.0, 47.031]], "sites_fractional": [["Ga", 0.0064, 0.4934, 0.5967], ["Ga", 0.1804, 0.8389, 0.5998], ["Ga", 0.005, 0.0099, 0.5999], ["Ga", 0.1682, 0.3442, 0.5981], ["Ga", 0.3341, 0.6617, 0.5977], ["Ga", 0.3403, 0.171, 0.5957], ["Ga", 0.5083, 0.5082, 0.5963], ["Ga", 0.6699, 0.8353, 0.5929], ["Ga", 0.5034, 0.9983, 0.5929], ["Ga", 0.6693, 0.3378, 0.594], ["Ga", 0.8425, 0.6692, 0.5952], ["Ga", 0.8311, 0.1653, 0.5952], ["N", 0.1699, 0.6688, 0.5849], ["N", 0.3358, 0.0011, 0.5821], ["N", 0.1729, 0.1761, 0.5848], ["N", 0.34, 0.5025, 0.5832], ["N", 0.4978, 0.8272, 0.5815], ["N", 0.5035, 0.3409, 0.5825], ["N", 0.6762, 0.6701, 0.5821], ["N", 0.8367, 0.0014, 0.5825], ["N", 0.6679, 0.1701, 0.5818], ["N", 0.8418, 0.5024, 0.5817], ["N", 0.0115, 0.8422, 0.5862], ["N", 0.9959, 0.3262, 0.5813], ["Ga", 0.1671, 0.6675, 0.5422], ["Ga", 0.3325, 0.9995, 0.541], ["Ga", 0.1671, 0.1683, 0.5425], ["Ga", 0.3339, 0.5001, 0.5416], ["Ga", 0.4988, 0.8315, 0.5405], ["Ga", 0.5, 0.3344, 0.541], ["Ga", 0.6677, 0.6664, 0.5408], ["Ga", 0.8349, 0.0008, 0.5411], ["Ga", 0.6675, 0.1676, 0.5406], ["Ga", 0.835, 0.5004, 0.5409], ["Ga", 0.0028, 0.8358, 0.5427], ["Ga", 0.9996, 0.3325, 0.5408], ["N", 0.0, 0.5, 0.5277], ["N", 0.1667, 0.8333, 0.5277], ["N", 0.0, 0.0, 0.5277], ["N", 0.1667, 0.3333, 0.5277], ["N", 0.3333, 0.6667, 0.5277], ["N", 0.3333, 0.1667, 0.5277], ["N", 0.5, 0.5, 0.5277], ["N", 0.6667, 0.8333, 0.5277], ["N", 0.5, 0.0, 0.5277], ["N", 0.6667, 0.3333, 0.5277], ["N", 0.8333, 0.6667, 0.5277], ["N", 0.8333, 0.1667, 0.5277], ["Ga", 0.0, 0.5, 0.4861], ["Ga", 0.1667, 0.8333, 0.4861], ["Ga", 0.0, 0.0, 0.4861], ["Ga", 0.1667, 0.3333, 0.4861], ["Ga", 0.3333, 0.6667, 0.4861], ["Ga", 0.3333, 0.1667, 0.4861], ["Ga", 0.5, 0.5, 0.4861], ["Ga", 0.6667, 0.8333, 0.4861], ["Ga", 0.5, 0.0, 0.4861], ["Ga", 0.6667, 0.3333, 0.4861], ["Ga", 0.8333, 0.6667, 0.4861], ["Ga", 0.8333, 0.1667, 0.4861], ["N", 0.1667, 0.6667, 0.4725], ["N", 0.3333, 1.0, 0.4725], ["N", 0.1667, 0.1667, 0.4725], ["N", 0.3333, 0.5, 0.4725], ["N", 0.5, 0.8333, 0.4725], ["N", 0.5, 0.3333, 0.4725], ["N", 0.6667, 0.6667, 0.4725], ["N", 0.8333, 1.0, 0.4725], ["N", 0.6667, 0.1667, 0.4725], ["N", 0.8333, 0.5, 0.4725], ["N", 0.0, 0.8333, 0.4725], ["N", 1.0, 0.3333, 0.4725], ["Ga", 0.1667, 0.6667, 0.4309], ["Ga", 0.3333, 1.0, 0.4309], ["Ga", 0.1667, 0.1667, 0.4309], ["Ga", 0.3333, 0.5, 0.4309], ["Ga", 0.5, 0.8333, 0.4309], ["Ga", 0.5, 0.3333, 0.4309], ["Ga", 0.6667, 0.6667, 0.4309], ["Ga", 0.8333, 1.0, 0.4309], ["Ga", 0.6667, 0.1667, 0.4309], ["Ga", 0.8333, 0.5, 0.4309], ["Ga", 0.0, 0.8333, 0.4309], ["Ga", 1.0, 0.3333, 0.4309], ["N", 0.0, 0.5, 0.4173], ["N", 0.1667, 0.8333, 0.4173], ["N", 0.0, 0.0, 0.4173], ["N", 0.1667, 0.3333, 0.4173], ["N", 0.3333, 0.6667, 0.4173], ["N", 0.3333, 0.1667, 0.4173], ["N", 0.5, 0.5, 0.4173], ["N", 0.6667, 0.8333, 0.4173], ["N", 0.5, 0.0, 0.4173], ["N", 0.6667, 0.3333, 0.4173], ["N", 0.8333, 0.6667, 0.4173], ["N", 0.8333, 0.1667, 0.4173], ["Ga", 0.0, 0.5, 0.3757], ["Ga", 0.1667, 0.8333, 0.3757], ["Ga", 0.0, 0.0, 0.3757], ["Ga", 0.1667, 0.3333, 0.3757], ["Ga", 0.3333, 0.6667, 0.3757], ["Ga", 0.3333, 0.1667, 0.3757], ["Ga", 0.5, 0.5, 0.3757], ["Ga", 0.6667, 0.8333, 0.3757], ["Ga", 0.5, 0.0, 0.3757], ["Ga", 0.6667, 0.3333, 0.3757], ["Ga", 0.8333, 0.6667, 0.3757], ["Ga", 0.8333, 0.1667, 0.3757], ["N", 0.1667, 0.6667, 0.3621], ["N", 0.3333, 1.0, 0.3621], ["N", 0.1667, 0.1667, 0.3621], ["N", 0.3333, 0.5, 0.3621], ["N", 0.5, 0.8333, 0.3621], ["N", 0.5, 0.3333, 0.3621], ["N", 0.6667, 0.6667, 0.3621], ["N", 0.8333, 1.0, 0.3621], ["N", 0.6667, 0.1667, 0.3621], ["N", 0.8333, 0.5, 0.3621], ["N", 0.0, 0.8333, 0.3621], ["N", 1.0, 0.3333, 0.3621], ["H", 0.3333, 1.0, 0.3404], ["H", 0.1667, 0.1667, 0.3404], ["H", 0.3333, 0.5, 0.3404], ["H", 0.5, 0.8333, 0.3404], ["H", 0.6667, 0.6667, 0.3404], ["H", 0.6667, 0.1667, 0.3404], ["H", 0.8333, 0.5, 0.3404], ["H", 0.0, 0.8333, 0.3404], ["H", 1.0, 0.3333, 0.3404], ["Ga", 0.9873, 0.4924, 0.998], ["Ga", 0.17, 0.8345, 0.0061], ["Ga", 0.9989, 0.9999, 0.0065], ["Ga", 0.1671, 0.3321, 0.9986], ["Ga", 0.3344, 0.6659, 0.0073], ["Ga", 0.3331, 0.1662, 0.9986], ["Ga", 0.4989, 0.5019, 0.0001], ["Ga", 0.6672, 0.8296, 0.9975], ["Ga", 0.5031, 0.9957, 0.9964], ["Ga", 0.6588, 0.3308, 0.9963], ["Ga", 0.8307, 0.6581, 0.0013], ["Ga", 0.8336, 0.1723, 0.999], ["N", 0.1632, 0.6629, 0.0128], ["N", 0.3384, 0.9974, 0.0136], ["N", 0.1661, 0.1635, 0.0141], ["N", 0.3315, 0.4988, 0.0148], ["N", 0.5034, 0.8308, 0.014], ["N", 0.4959, 0.334, 0.0131], ["N", 0.6671, 0.668, 0.0141], ["N", 0.8306, 0.9999, 0.0123], ["N", 0.6633, 0.1655, 0.012], ["N", 0.8238, 0.4913, 0.0149], ["N", 0.0005, 0.8317, 0.0136], ["N", 0.0031, 0.3346, 0.0132], ["Ga", 0.1643, 0.6641, 0.0562], ["Ga", 0.3367, 0.0019, 0.0553], ["Ga", 0.1689, 0.1683, 0.0557], ["Ga", 0.3335, 0.498, 0.0561], ["Ga", 0.5025, 0.8354, 0.0555], ["Ga", 0.5011, 0.3339, 0.0544], ["Ga", 0.666, 0.6669, 0.055], ["Ga", 0.8308, 0.0002, 0.0552], ["Ga", 0.6661, 0.1677, 0.0538], ["Ga", 0.831, 0.4973, 0.0552], ["Ga", 0.9986, 0.8318, 0.0566], ["Ga", 0.0007, 0.3337, 0.0545], ["N", 0.0, 0.5, 0.0688], ["N", 0.1667, 0.8333, 0.0688], ["N", 0.0, 0.0, 0.0688], ["N", 0.1667, 0.3333, 0.0688], ["N", 0.3333, 0.6667, 0.0688], ["N", 0.3333, 0.1667, 0.0688], ["N", 0.5, 0.5, 0.0688], ["N", 0.6667, 0.8333, 0.0688], ["N", 0.5, 0.0, 0.0688], ["N", 0.6667, 0.3333, 0.0688], ["N", 0.8333, 0.6667, 0.0688], ["N", 0.8333, 0.1667, 0.0688], ["Ga", 0.0, 0.5, 0.1104], ["Ga", 0.1667, 0.8333, 0.1104], ["Ga", 0.0, 0.0, 0.1104], ["Ga", 0.1667, 0.3333, 0.1104], ["Ga", 0.3333, 0.6667, 0.1104], ["Ga", 0.3333, 0.1667, 0.1104], ["Ga", 0.5, 0.5, 0.1104], ["Ga", 0.6667, 0.8333, 0.1104], ["Ga", 0.5, 0.0, 0.1104], ["Ga", 0.6667, 0.3333, 0.1104], ["Ga", 0.8333, 0.6667, 0.1104], ["Ga", 0.8333, 0.1667, 0.1104], ["N", 0.1667, 0.6667, 0.1241], ["N", 0.3333, 1.0, 0.1241], ["N", 0.1667, 0.1667, 0.1241], ["N", 0.3333, 0.5, 0.1241], ["N", 0.5, 0.8333, 0.1241], ["N", 0.5, 0.3333, 0.1241], ["N", 0.6667, 0.6667, 0.1241], ["N", 0.8333, 1.0, 0.1241], ["N", 0.6667, 0.1667, 0.1241], ["N", 0.8333, 0.5, 0.1241], ["N", 0.0, 0.8333, 0.1241], ["N", 1.0, 0.3333, 0.1241], ["Ga", 0.1667, 0.6667, 0.1657], ["Ga", 0.3333, 1.0, 0.1657], ["Ga", 0.1667, 0.1667, 0.1657], ["Ga", 0.3333, 0.5, 0.1657], ["Ga", 0.5, 0.8333, 0.1657], ["Ga", 0.5, 0.3333, 0.1657], ["Ga", 0.6667, 0.6667, 0.1657], ["Ga", 0.8333, 1.0, 0.1657], ["Ga", 0.6667, 0.1667, 0.1657], ["Ga", 0.8333, 0.5, 0.1657], ["Ga", 0.0, 0.8333, 0.1657], ["Ga", 1.0, 0.3333, 0.1657], ["N", 0.0, 0.5, 0.1793], ["N", 0.1667, 0.8333, 0.1793], ["N", 0.0, 0.0, 0.1793], ["N", 0.1667, 0.3333, 0.1793], ["N", 0.3333, 0.6667, 0.1793], ["N", 0.3333, 0.1667, 0.1793], ["N", 0.5, 0.5, 0.1793], ["N", 0.6667, 0.8333, 0.1793], ["N", 0.5, 0.0, 0.1793], ["N", 0.6667, 0.3333, 0.1793], ["N", 0.8333, 0.6667, 0.1793], ["N", 0.8333, 0.1667, 0.1793], ["Ga", 0.0, 0.5, 0.2209], ["Ga", 0.1667, 0.8333, 0.2209], ["Ga", 0.0, 0.0, 0.2209], ["Ga", 0.1667, 0.3333, 0.2209], ["Ga", 0.3333, 0.6667, 0.2209], ["Ga", 0.3333, 0.1667, 0.2209], ["Ga", 0.5, 0.5, 0.2209], ["Ga", 0.6667, 0.8333, 0.2209], ["Ga", 0.5, 0.0, 0.2209], ["Ga", 0.6667, 0.3333, 0.2209], ["Ga", 0.8333, 0.6667, 0.2209], ["Ga", 0.8333, 0.1667, 0.2209], ["N", 0.1667, 0.6667, 0.2345], ["N", 0.3333, 1.0, 0.2345], ["N", 0.1667, 0.1667, 0.2345], ["N", 0.3333, 0.5, 0.2345], ["N", 0.5, 0.8333, 0.2345], ["N", 0.5, 0.3333, 0.2345], ["N", 0.6667, 0.6667, 0.2345], ["N", 0.8333, 1.0, 0.2345], ["N", 0.6667, 0.1667, 0.2345], ["N", 0.8333, 0.5, 0.2345], ["N", 0.0, 0.8333, 0.2345], ["N", 1.0, 0.3333, 0.2345], ["H", 0.3333, 1.0, 0.2562], ["H", 0.1667, 0.1667, 0.2562], ["H", 0.3333, 0.5, 0.2562], ["H", 0.5, 0.8333, 0.2562], ["H", 0.6667, 0.6667, 0.2562], ["H", 0.6667, 0.1667, 0.2562], ["H", 0.8333, 0.5, 0.2562], ["H", 0.0, 0.8333, 0.2562], ["H", 1.0, 0.3333, 0.2562], ["Al", 0.6081, 0.9052, 0.936], ["O", 0.9997, 0.0232, 0.8527], ["O", 0.9404, 0.5992, 0.9107], ["O", 0.9883, 0.2514, 0.9154], ["Al", 0.2627, 0.3436, 0.8032], ["Al", 0.3552, 0.4226, 0.9401], ["Al", 0.8465, 0.8667, 0.8615], ["O", 0.8435, 0.6393, 0.6344], ["O", 0.0042, 0.9534, 0.7806], ["Al", 0.4469, 0.0656, 0.7665], ["O", 0.29, 0.9533, 0.7822], ["O", 0.8226, 0.8597, 0.7276], ["O", 0.3844, 0.1574, 0.6325], ["O", 0.2419, 0.2576, 0.7143], ["O", 0.0928, 0.2126, 0.8172], ["O", 0.2526, 0.8495, 0.6383], ["O", 0.0599, 0.6723, 0.7788], ["Al", 0.1905, 0.821, 0.8414], ["Al", 0.6666, 0.0484, 0.6554], ["Al", 0.2451, 0.7744, 0.781], ["O", 0.7015, 0.0687, 0.8162], ["O", 0.0336, 0.2896, 0.6744], ["O", 0.5435, 0.7308, 0.8175], ["O", 0.8057, 0.7568, 0.831], ["O", 0.7636, 0.9664, 0.776], ["O", 0.9419, 0.6915, 0.7359], ["O", 0.687, 0.8212, 0.9578], ["O", 0.4199, 0.0701, 0.9124], ["O", 0.9224, 0.4608, 0.6365], ["Al", 0.6797, 0.6571, 0.9463], ["O", 0.87, 0.8078, 0.8931], ["O", 0.6708, 0.3769, 0.6329], ["O", 0.3947, 0.6935, 0.6415], ["O", 0.5327, 0.4752, 0.8051], ["P", 0.0438, 0.177, 0.8479], ["O", 0.0076, 0.0499, 0.6371], ["O", 0.5638, 0.0881, 0.6769], ["O", 0.1037, 0.8837, 0.8189], ["O", 0.807, 0.3211, 0.921], ["O", 0.0509, 0.7088, 0.8641], ["Al", 0.7104, 0.3026, 0.7566], ["O", 0.6577, 0.5635, 0.7234], ["O", 0.3297, 0.0707, 0.6816], ["O", 0.6201, 0.2933, 0.8298], ["O", 0.5962, 0.894, 0.7243], ["Al", 0.6998, 0.866, 0.7028], ["O", 0.0264, 0.1474, 0.7422], ["O", 0.737, 0.0622, 0.9191], ["O", 0.4269, 0.3397, 0.9193], ["O", 0.6335, 0.3296, 0.9573], ["Al", 0.6596, 0.4387, 0.7033], ["O", 0.5166, 0.7663, 0.9115], ["O", 0.6529, 0.833, 0.6326], ["O", 0.3883, 0.6971, 0.8643], ["Al", 0.8176, 0.4876, 0.9385], ["O", 0.2211, 0.3304, 0.9634], ["O", 0.3193, 0.2073, 0.8077], ["O", 0.8635, 0.1971, 0.9612], ["O", 0.5039, 0.5441, 0.9614], ["Al", 0.4002, 0.0235, 0.6521], ["O", 0.8205, 0.1602, 0.635], ["O", 0.6605, 0.1583, 0.8673], ["P", 0.8045, 0.4949, 0.6462], ["O", 0.3339, 0.7929, 0.695], ["Al", 0.3125, 0.6573, 0.8987], ["Al", 0.0504, 0.4375, 0.6564], ["Al", 0.4367, 0.8758, 0.7254], ["Al", 0.9995, 0.7689, 0.897], ["O", 0.1257, 0.5208, 0.8849], ["O", 0.5088, 0.3187, 0.686], ["O", 0.6898, 0.5439, 0.9214], ["Al", 0.5652, 0.4617, 0.895], ["P", 0.974, 0.592, 0.7524], ["O", 0.1217, 0.5913, 0.6752], ["Al", 0.2118, 0.6236, 0.7147], ["P", 0.8464, 0.2117, 0.9289], ["O", 0.3138, 0.9417, 0.8663], ["O", 0.9512, 0.502, 0.9623], ["O", 0.5816, 0.7205, 0.6791], ["P", 0.6915, 0.0471, 0.7844], ["O", 0.7772, 0.7027, 0.7802], ["O", 0.8356, 0.4141, 0.8597], ["O", 0.5295, 0.5682, 0.635], ["Al", 0.9332, 0.1224, 0.6576], ["Al", 0.216, 0.3586, 0.6887], ["O", 0.1463, 0.4623, 0.6248], ["O", 0.2972, 0.8026, 0.9099], ["Al", 0.9042, 0.9862, 0.7557], ["Al", 0.3689, 0.6589, 0.8272], ["Al", 0.5066, 0.3101, 0.8062], ["O", 0.1573, 0.2742, 0.8691], ["O", 0.2344, 0.1177, 0.7557], ["Al", 0.642, 0.6544, 0.8091], ["O", 0.7063, 0.9045, 0.8645], ["O", 0.7997, 0.4949, 0.6781], ["Al", 0.2714, 0.7314, 0.6613], ["O", 0.5495, 0.2421, 0.7755], ["O", 0.8388, 0.4709, 0.7645], ["P", 0.3008, 0.9368, 0.8993], ["O", 0.5661, 0.5891, 0.8743], ["O", 0.5977, 0.3355, 0.8806], ["O", 0.7645, 0.1872, 0.7682], ["O", 0.3414, 0.1311, 0.9625], ["Al", 0.1318, 0.372, 0.8958], ["O", 0.5226, 0.9508, 0.9611], ["O", 0.5232, 0.9934, 0.6312], ["O", 0.2784, 0.3231, 0.6579], ["Al", 0.9795, 0.5379, 0.8793], ["Al", 0.737, 0.0697, 0.852], ["P", 0.6799, 0.3011, 0.8594], ["O", 0.8198, 0.6556, 0.9635], ["Al", 0.1892, 0.035, 0.7917], ["Al", 0.9301, 0.8073, 0.8034], ["O", 0.2396, 0.341, 0.7654], ["Al", 0.4661, 0.2154, 0.9366], ["O", 0.2907, 0.4933, 0.9144], ["O", 0.1571, 0.9182, 0.9074], ["O", 0.048, 0.5388, 0.7333], ["Al", 0.5585, 0.7405, 0.8755], ["P", 0.5414, 0.6997, 0.6482], ["O", 0.9157, 0.1923, 0.8541], ["O", 0.2735, 0.4894, 0.8173], ["Al", 0.4992, 0.1603, 0.7021], ["O", 0.27, 0.5131, 0.7051], ["O", 0.535, 0.9735, 0.7769], ["O", 0.7793, 0.0079, 0.6776], ["O", 0.6596, 0.2962, 0.7215], ["Al", 0.3586, 0.2296, 0.6649], ["O", 0.4426, 0.0381, 0.7305], ["O", 0.2727, 0.7504, 0.8175], ["Al", 0.7851, 0.6941, 0.7424], ["O", 0.3021, 0.7444, 0.7477], ["P", 0.1881, 0.2184, 0.7446]]}, "structure_after_r2scan": {"lattice_angstrom": [[9.567, 5.524, 0.0], [-9.567, 5.524, 0.0], [0.0, 0.0, 47.031]], "sites_fractional": [["Ga", 0.0058, 0.4918, 0.5975], ["Ga", 0.1793, 0.8389, 0.5997], ["Ga", 0.0037, 0.01, 0.6], ["Ga", 0.1664, 0.3445, 0.5989], ["Ga", 0.3352, 0.6646, 0.5976], ["Ga", 0.339, 0.1707, 0.5961], ["Ga", 0.5066, 0.5071, 0.5967], ["Ga", 0.6693, 0.8342, 0.5933], ["Ga", 0.5029, 0.9989, 0.5936], ["Ga", 0.6684, 0.3392, 0.5946], ["Ga", 0.8423, 0.6694, 0.5954], ["Ga", 0.8298, 0.1648, 0.5957], ["N", 0.1692, 0.6682, 0.5849], ["N", 0.3358, 0.0014, 0.5822], ["N", 0.1719, 0.1764, 0.5851], ["N", 0.3381, 0.5027, 0.5836], ["N", 0.4985, 0.829, 0.5816], ["N", 0.5024, 0.3406, 0.5825], ["N", 0.6749, 0.6688, 0.5823], ["N", 0.8351, 0.0009, 0.5826], ["N", 0.667, 0.171, 0.5823], ["N", 0.842, 0.5023, 0.5821], ["N", 0.0107, 0.8426, 0.5861], ["N", 0.9947, 0.3251, 0.5814], ["Ga", 0.1668, 0.6672, 0.5424], ["Ga", 0.3327, 0.9997, 0.5413], ["Ga", 0.167, 0.1687, 0.5428], ["Ga", 0.3335, 0.4999, 0.5418], ["Ga", 0.4989, 0.832, 0.5407], ["Ga", 0.4999, 0.3344, 0.5412], ["Ga", 0.6676, 0.6662, 0.541], ["Ga", 0.8347, 0.0009, 0.5414], ["Ga", 0.6675, 0.1678, 0.541], ["Ga", 0.835, 0.5004, 0.5412], ["Ga", 0.0027, 0.8359, 0.5429], ["Ga", 0.9994, 0.3323, 0.541], ["N", 0.0, 0.5, 0.5277], ["N", 0.1667, 0.8333, 0.5277], ["N", 0.0, 0.0, 0.5277], ["N", 0.1667, 0.3333, 0.5277], ["N", 0.3333, 0.6667, 0.5277], ["N", 0.3333, 0.1667, 0.5277], ["N", 0.5, 0.5, 0.5277], ["N", 0.6667, 0.8333, 0.5277], ["N", 0.5, 0.0, 0.5277], ["N", 0.6667, 0.3333, 0.5277], ["N", 0.8333, 0.6667, 0.5277], ["N", 0.8333, 0.1667, 0.5277], ["Ga", 0.0, 0.5, 0.4861], ["Ga", 0.1667, 0.8333, 0.4861], ["Ga", 0.0, 0.0, 0.4861], ["Ga", 0.1667, 0.3333, 0.4861], ["Ga", 0.3333, 0.6667, 0.4861], ["Ga", 0.3333, 0.1667, 0.4861], ["Ga", 0.5, 0.5, 0.4861], ["Ga", 0.6667, 0.8333, 0.4861], ["Ga", 0.5, 0.0, 0.4861], ["Ga", 0.6667, 0.3333, 0.4861], ["Ga", 0.8333, 0.6667, 0.4861], ["Ga", 0.8333, 0.1667, 0.4861], ["N", 0.1667, 0.6667, 0.4725], ["N", 0.3333, 1.0, 0.4725], ["N", 0.1667, 0.1667, 0.4725], ["N", 0.3333, 0.5, 0.4725], ["N", 0.5, 0.8333, 0.4725], ["N", 0.5, 0.3333, 0.4725], ["N", 0.6667, 0.6667, 0.4725], ["N", 0.8333, 1.0, 0.4725], ["N", 0.6667, 0.1667, 0.4725], ["N", 0.8333, 0.5, 0.4725], ["N", 0.0, 0.8333, 0.4725], ["N", 1.0, 0.3333, 0.4725], ["Ga", 0.1667, 0.6667, 0.4309], ["Ga", 0.3333, 1.0, 0.4309], ["Ga", 0.1667, 0.1667, 0.4309], ["Ga", 0.3333, 0.5, 0.4309], ["Ga", 0.5, 0.8333, 0.4309], ["Ga", 0.5, 0.3333, 0.4309], ["Ga", 0.6667, 0.6667, 0.4309], ["Ga", 0.8333, 1.0, 0.4309], ["Ga", 0.6667, 0.1667, 0.4309], ["Ga", 0.8333, 0.5, 0.4309], ["Ga", 0.0, 0.8333, 0.4309], ["Ga", 1.0, 0.3333, 0.4309], ["N", 0.0, 0.5, 0.4173], ["N", 0.1667, 0.8333, 0.4173], ["N", 0.0, 0.0, 0.4173], ["N", 0.1667, 0.3333, 0.4173], ["N", 0.3333, 0.6667, 0.4173], ["N", 0.3333, 0.1667, 0.4173], ["N", 0.5, 0.5, 0.4173], ["N", 0.6667, 0.8333, 0.4173], ["N", 0.5, 0.0, 0.4173], ["N", 0.6667, 0.3333, 0.4173], ["N", 0.8333, 0.6667, 0.4173], ["N", 0.8333, 0.1667, 0.4173], ["Ga", 0.0, 0.5, 0.3757], ["Ga", 0.1667, 0.8333, 0.3757], ["Ga", 0.0, 0.0, 0.3757], ["Ga", 0.1667, 0.3333, 0.3757], ["Ga", 0.3333, 0.6667, 0.3757], ["Ga", 0.3333, 0.1667, 0.3757], ["Ga", 0.5, 0.5, 0.3757], ["Ga", 0.6667, 0.8333, 0.3757], ["Ga", 0.5, 0.0, 0.3757], ["Ga", 0.6667, 0.3333, 0.3757], ["Ga", 0.8333, 0.6667, 0.3757], ["Ga", 0.8333, 0.1667, 0.3757], ["N", 0.1667, 0.6667, 0.3621], ["N", 0.3333, 1.0, 0.3621], ["N", 0.1667, 0.1667, 0.3621], ["N", 0.3333, 0.5, 0.3621], ["N", 0.5, 0.8333, 0.3621], ["N", 0.5, 0.3333, 0.3621], ["N", 0.6667, 0.6667, 0.3621], ["N", 0.8333, 1.0, 0.3621], ["N", 0.6667, 0.1667, 0.3621], ["N", 0.8333, 0.5, 0.3621], ["N", 0.0, 0.8333, 0.3621], ["N", 1.0, 0.3333, 0.3621], ["H", 0.3333, 1.0, 0.3404], ["H", 0.1667, 0.1667, 0.3404], ["H", 0.3333, 0.5, 0.3404], ["H", 0.5, 0.8333, 0.3404], ["H", 0.6667, 0.6667, 0.3404], ["H", 0.6667, 0.1667, 0.3404], ["H", 0.8333, 0.5, 0.3404], ["H", 0.0, 0.8333, 0.3404], ["H", 1.0, 0.3333, 0.3404], ["Ga", 0.9854, 0.4922, 0.9974], ["Ga", 0.1698, 0.8355, 0.0051], ["Ga", 0.9986, 0.0004, 0.0058], ["Ga", 0.1664, 0.3318, 0.9991], ["Ga", 0.3344, 0.667, 0.0063], ["Ga", 0.3325, 0.1661, 0.9988], ["Ga", 0.4981, 0.5024, 0.9998], ["Ga", 0.6656, 0.8296, 0.9968], ["Ga", 0.502, 0.9949, 0.9959], ["Ga", 0.6576, 0.3304, 0.9961], ["Ga", 0.8285, 0.6576, 0.0007], ["Ga", 0.832, 0.1718, 0.9994], ["N", 0.1623, 0.6631, 0.0123], ["N", 0.338, 0.9972, 0.0136], ["N", 0.1656, 0.1633, 0.0144], ["N", 0.3312, 0.4998, 0.0147], ["N", 0.5033, 0.8312, 0.0139], ["N", 0.4957, 0.3349, 0.0132], ["N", 0.6662, 0.6686, 0.0139], ["N", 0.8298, 0.9995, 0.0122], ["N", 0.6617, 0.1653, 0.012], ["N", 0.8229, 0.4918, 0.0147], ["N", 0.9994, 0.8315, 0.0132], ["N", 0.0017, 0.3345, 0.0131], ["Ga", 0.1644, 0.6643, 0.0557], ["Ga", 0.3365, 0.0016, 0.055], ["Ga", 0.1686, 0.1679, 0.0556], ["Ga", 0.3336, 0.4986, 0.0558], ["Ga", 0.5025, 0.8353, 0.0552], ["Ga", 0.5011, 0.3343, 0.0542], ["Ga", 0.6659, 0.667, 0.0547], ["Ga", 0.8306, 1.0, 0.0549], ["Ga", 0.6653, 0.1675, 0.0537], ["Ga", 0.8306, 0.4974, 0.0549], ["Ga", 0.9985, 0.8318, 0.0561], ["Ga", 0.0005, 0.3338, 0.0543], ["N", 0.0, 0.5, 0.0688], ["N", 0.1667, 0.8333, 0.0688], ["N", 0.0, 0.0, 0.0688], ["N", 0.1667, 0.3333, 0.0688], ["N", 0.3333, 0.6667, 0.0688], ["N", 0.3333, 0.1667, 0.0688], ["N", 0.5, 0.5, 0.0688], ["N", 0.6667, 0.8333, 0.0688], ["N", 0.5, 0.0, 0.0688], ["N", 0.6667, 0.3333, 0.0688], ["N", 0.8333, 0.6667, 0.0688], ["N", 0.8333, 0.1667, 0.0688], ["Ga", 0.0, 0.5, 0.1104], ["Ga", 0.1667, 0.8333, 0.1104], ["Ga", 0.0, 0.0, 0.1104], ["Ga", 0.1667, 0.3333, 0.1104], ["Ga", 0.3333, 0.6667, 0.1104], ["Ga", 0.3333, 0.1667, 0.1104], ["Ga", 0.5, 0.5, 0.1104], ["Ga", 0.6667, 0.8333, 0.1104], ["Ga", 0.5, 0.0, 0.1104], ["Ga", 0.6667, 0.3333, 0.1104], ["Ga", 0.8333, 0.6667, 0.1104], ["Ga", 0.8333, 0.1667, 0.1104], ["N", 0.1667, 0.6667, 0.1241], ["N", 0.3333, 1.0, 0.1241], ["N", 0.1667, 0.1667, 0.1241], ["N", 0.3333, 0.5, 0.1241], ["N", 0.5, 0.8333, 0.1241], ["N", 0.5, 0.3333, 0.1241], ["N", 0.6667, 0.6667, 0.1241], ["N", 0.8333, 1.0, 0.1241], ["N", 0.6667, 0.1667, 0.1241], ["N", 0.8333, 0.5, 0.1241], ["N", 0.0, 0.8333, 0.1241], ["N", 1.0, 0.3333, 0.1241], ["Ga", 0.1667, 0.6667, 0.1657], ["Ga", 0.3333, 1.0, 0.1657], ["Ga", 0.1667, 0.1667, 0.1657], ["Ga", 0.3333, 0.5, 0.1657], ["Ga", 0.5, 0.8333, 0.1657], ["Ga", 0.5, 0.3333, 0.1657], ["Ga", 0.6667, 0.6667, 0.1657], ["Ga", 0.8333, 1.0, 0.1657], ["Ga", 0.6667, 0.1667, 0.1657], ["Ga", 0.8333, 0.5, 0.1657], ["Ga", 0.0, 0.8333, 0.1657], ["Ga", 1.0, 0.3333, 0.1657], ["N", 0.0, 0.5, 0.1793], ["N", 0.1667, 0.8333, 0.1793], ["N", 0.0, 0.0, 0.1793], ["N", 0.1667, 0.3333, 0.1793], ["N", 0.3333, 0.6667, 0.1793], ["N", 0.3333, 0.1667, 0.1793], ["N", 0.5, 0.5, 0.1793], ["N", 0.6667, 0.8333, 0.1793], ["N", 0.5, 0.0, 0.1793], ["N", 0.6667, 0.3333, 0.1793], ["N", 0.8333, 0.6667, 0.1793], ["N", 0.8333, 0.1667, 0.1793], ["Ga", 0.0, 0.5, 0.2209], ["Ga", 0.1667, 0.8333, 0.2209], ["Ga", 0.0, 0.0, 0.2209], ["Ga", 0.1667, 0.3333, 0.2209], ["Ga", 0.3333, 0.6667, 0.2209], ["Ga", 0.3333, 0.1667, 0.2209], ["Ga", 0.5, 0.5, 0.2209], ["Ga", 0.6667, 0.8333, 0.2209], ["Ga", 0.5, 0.0, 0.2209], ["Ga", 0.6667, 0.3333, 0.2209], ["Ga", 0.8333, 0.6667, 0.2209], ["Ga", 0.8333, 0.1667, 0.2209], ["N", 0.1667, 0.6667, 0.2345], ["N", 0.3333, 1.0, 0.2345], ["N", 0.1667, 0.1667, 0.2345], ["N", 0.3333, 0.5, 0.2345], ["N", 0.5, 0.8333, 0.2345], ["N", 0.5, 0.3333, 0.2345], ["N", 0.6667, 0.6667, 0.2345], ["N", 0.8333, 1.0, 0.2345], ["N", 0.6667, 0.1667, 0.2345], ["N", 0.8333, 0.5, 0.2345], ["N", 0.0, 0.8333, 0.2345], ["N", 1.0, 0.3333, 0.2345], ["H", 0.3333, 1.0, 0.2562], ["H", 0.1667, 0.1667, 0.2562], ["H", 0.3333, 0.5, 0.2562], ["H", 0.5, 0.8333, 0.2562], ["H", 0.6667, 0.6667, 0.2562], ["H", 0.6667, 0.1667, 0.2562], ["H", 0.8333, 0.5, 0.2562], ["H", 0.0, 0.8333, 0.2562], ["H", 1.0, 0.3333, 0.2562], ["Al", 0.6004, 0.8989, 0.9346], ["O", 0.997, 0.0264, 0.8557], ["O", 0.9295, 0.5932, 0.9108], ["O", 0.9823, 0.2488, 0.9176], ["Al", 0.2395, 0.3356, 0.8028], ["Al", 0.3499, 0.4217, 0.9406], ["Al", 0.8423, 0.8717, 0.8652], ["O", 0.844, 0.6437, 0.6346], ["O", 0.9951, 0.9616, 0.7829], ["Al", 0.4402, 0.0663, 0.7672], ["O", 0.2817, 0.9525, 0.7821], ["O", 0.8081, 0.8541, 0.7291], ["O", 0.38, 0.1578, 0.633], ["O", 0.2319, 0.2546, 0.7142], ["O", 0.0789, 0.2154, 0.8199], ["O", 0.2493, 0.8499, 0.6381], ["O", 0.0563, 0.6671, 0.7794], ["Al", 0.1806, 0.8181, 0.8421], ["Al", 0.6628, 0.0523, 0.6565], ["Al", 0.2385, 0.7743, 0.7812], ["O", 0.7065, 0.0721, 0.8178], ["O", 0.0247, 0.2877, 0.6751], ["O", 0.5381, 0.7258, 0.8264], ["O", 0.8033, 0.7625, 0.8345], ["O", 0.7521, 0.9687, 0.7759], ["O", 0.9332, 0.699, 0.7387], ["O", 0.6825, 0.8189, 0.957], ["O", 0.4113, 0.0676, 0.9127], ["O", 0.9103, 0.4565, 0.638], ["Al", 0.6765, 0.6569, 0.9452], ["O", 0.8641, 0.809, 0.8965], ["O", 0.6634, 0.3842, 0.6329], ["O", 0.3898, 0.6921, 0.6413], ["O", 0.539, 0.4797, 0.8074], ["P", 0.0377, 0.1795, 0.851], ["O", 0.0021, 0.0496, 0.6371], ["O", 0.5612, 0.0962, 0.6771], ["O", 0.0979, 0.8847, 0.8194], ["O", 0.7964, 0.3145, 0.9207], ["O", 0.0396, 0.7062, 0.8646], ["Al", 0.7014, 0.3064, 0.7575], ["O", 0.6454, 0.5595, 0.7264], ["O", 0.3242, 0.0705, 0.682], ["O", 0.602, 0.2808, 0.8302], ["O", 0.5868, 0.8955, 0.7237], ["Al", 0.6913, 0.8635, 0.7036], ["O", 0.0119, 0.1374, 0.7404], ["O", 0.7302, 0.0579, 0.9184], ["O", 0.4182, 0.3375, 0.9194], ["O", 0.6279, 0.3287, 0.9572], ["Al", 0.6486, 0.4404, 0.7046], ["O", 0.5093, 0.7631, 0.9096], ["O", 0.6489, 0.8281, 0.6325], ["O", 0.3663, 0.688, 0.8649], ["Al", 0.8077, 0.4819, 0.9384], ["O", 0.2177, 0.3265, 0.9639], ["O", 0.3069, 0.2097, 0.8072], ["O", 0.8443, 0.188, 0.9616], ["O", 0.5005, 0.5439, 0.9613], ["Al", 0.3962, 0.0244, 0.6527], ["O", 0.8159, 0.1585, 0.6354], ["O", 0.6493, 0.1547, 0.8682], ["P", 0.7975, 0.4984, 0.647], ["O", 0.3271, 0.7942, 0.6946], ["Al", 0.3116, 0.6591, 0.9004], ["Al", 0.0404, 0.4355, 0.6573], ["Al", 0.4275, 0.8761, 0.7251], ["Al", 0.9902, 0.7639, 0.8982], ["O", 0.1124, 0.516, 0.8859], ["O", 0.4992, 0.3206, 0.6869], ["O", 0.6805, 0.5389, 0.9211], ["Al", 0.5554, 0.4594, 0.8947], ["P", 0.9662, 0.5951, 0.7532], ["O", 0.1131, 0.5926, 0.6749], ["Al", 0.2017, 0.6243, 0.7146], ["P", 0.8364, 0.2063, 0.9292], ["O", 0.3023, 0.9344, 0.8676], ["O", 0.9427, 0.4947, 0.9619], ["O", 0.5748, 0.7181, 0.6793], ["P", 0.6875, 0.0537, 0.786], ["O", 0.7691, 0.7109, 0.7833], ["O", 0.8213, 0.4112, 0.8593], ["O", 0.5224, 0.5641, 0.6354], ["Al", 0.9273, 0.1196, 0.6583], ["Al", 0.2076, 0.3575, 0.6891], ["O", 0.1345, 0.4584, 0.6254], ["O", 0.2906, 0.8003, 0.9122], ["Al", 0.8922, 0.9829, 0.7567], ["Al", 0.3535, 0.654, 0.8281], ["Al", 0.4957, 0.3104, 0.8067], ["O", 0.1549, 0.2785, 0.8713], ["O", 0.2205, 0.1102, 0.755], ["Al", 0.6393, 0.6546, 0.8138], ["O", 0.7016, 0.907, 0.8663], ["O", 0.787, 0.501, 0.6788], ["Al", 0.2646, 0.7298, 0.6611], ["O", 0.538, 0.244, 0.7755], ["O", 0.8307, 0.4739, 0.765], ["P", 0.2917, 0.9319, 0.9006], ["O", 0.5558, 0.5847, 0.8738], ["O", 0.5848, 0.3309, 0.8808], ["O", 0.7578, 0.1941, 0.7701], ["O", 0.3394, 0.1287, 0.9629], ["Al", 0.1228, 0.373, 0.8979], ["O", 0.5141, 0.9406, 0.9607], ["O", 0.5197, 0.9923, 0.632], ["O", 0.2677, 0.3192, 0.658], ["Al", 0.9674, 0.5327, 0.8792], ["Al", 0.7325, 0.071, 0.8541], ["P", 0.6662, 0.2956, 0.8596], ["O", 0.8135, 0.6511, 0.963], ["Al", 0.181, 0.0337, 0.7916], ["Al", 0.9225, 0.817, 0.8061], ["O", 0.2177, 0.3299, 0.7652], ["Al", 0.4595, 0.2143, 0.9363], ["O", 0.2813, 0.4943, 0.9165], ["O", 0.1479, 0.9118, 0.9092], ["O", 0.0359, 0.5446, 0.7321], ["Al", 0.5451, 0.7351, 0.8701], ["P", 0.5361, 0.6971, 0.6483], ["O", 0.91, 0.1942, 0.8581], ["O", 0.2703, 0.4938, 0.8136], ["Al", 0.493, 0.1627, 0.7029], ["O", 0.2589, 0.513, 0.7047], ["O", 0.5296, 0.9796, 0.7796], ["O", 0.7718, 0.0046, 0.6779], ["O", 0.6524, 0.2983, 0.7221], ["Al", 0.3506, 0.2284, 0.6656], ["O", 0.4369, 0.039, 0.7311], ["O", 0.2661, 0.7517, 0.8179], ["Al", 0.7712, 0.6913, 0.7455], ["O", 0.295, 0.7453, 0.7475], ["P", 0.1729, 0.2097, 0.7441]]}, "definitions": "The barrier for holes is the channel's valence edge less the insulator's, and that for electrons is the insulator's conduction edge less the channel's. By our own rule, the glass's valence edge passes over one filled level for every 20 anions, which in oxides usually puts it 0.2 to 0.7 eV under the highest, and with nitrogen can put it further. Its conduction edge passes over up to as many empty levels that are spread over fewer than ten atoms.", "run_times": ["r²SCAN and HSE06 on the channel's crystal (4 atoms): 11 s on 16 vCPUs (Intel Xeon).", "melt, quench and vibrations of the glass with PET-MAD, 6 runs (119 atoms): 1,137 to 1,260 s each on 4 vCPUs (Intel Xeon).", "r²SCAN relaxation of the glass in the DFT code, 6 runs (119 atoms): 108 to 383 s each on 16 vCPUs (AMD EPYC, Intel Xeon).", "levels of the glass in the DFT code, once with HSE06 and twice with dielectric-dependent PBE0, 6 runs (119 atoms): 293 to 445 s each on 16 vCPUs (AMD EPYC).", "melt and quench of the insulator on the channel with PET-MAD, 10 runs (301 atoms): 725 to 1,901 s each on 16 vCPUs (AMD EPYC, Intel Xeon).", "r²SCAN relaxation of the stack in the DFT code, 10 runs (391 atoms): 341 to 1,658 s each on 16 vCPUs (AMD EPYC, Intel Xeon)."]}